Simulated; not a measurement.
{"formula": "CrFe3Al2", "space_group": "Cmmm", "property": "relaxed structure and formation energy", "method": {"name": "r²SCAN", "program": "dft", "known_error": "On magnetic metals in our tests, it missed measured formation enthalpies by 0.08 eV per atom and volumes by 2% on average."}, "notes": ["A learned potential took the relaxation's first steps, and DFT finished it. No distortion of lower symmetry was looked for, except any that an order of spins or orbitals brings, so the crystal may be unstable against one.", "The hull is built from a list of measured and predicted phases of these elements, in the same method. Most of those were relaxed by a learned potential and then loosely by DFT, which in a few left the potential's cell as it was.", "In our tests the cohesive energies of 22 transition metals missed by 0.4 eV per atom on average, and a compound carries its elements' errors in proportion.", "The states at the Fermi level are averaged over about 0.1 eV.", "A label such as Fe1 counts that element's sites, in the structure's order.", "The formation energy is relative to antiferromagnetic bcc Cr, ferromagnetic bcc Fe and fcc Al.", "Our list of phases has no other structure of this formula, so none was compared.", "r²SCAN puts the magnetic metals Cr, Fe and Co too low in energy beside many of their compounds, so one that has been made can seem unstable, most of all where that element is among its competing phases. In our tests, the formation energies of CoSb, Co₂P, Zr₂Co, HfCo₂, FeGe, FeSi and Cr₃Si lay about 0.1 to 0.2 eV per atom above measured ones, but those of Pt's alloys with Cr or Fe (CrPt₃, FePt, FePt₃ and Fe₃Pt) lay about as far below.", "r²SCAN can give a metal moments that are too large, or that the real one lacks, and can choose the wrong order."], "caution": "Some of these results are doubtful; see the notes after them.", "structure": {"cell": {"a": 4.127, "b": 12.405, "c": 5.674}, "sites": [["Cr", "4i", 0, 0.161, 0], ["Fe", "4k", 0, 0, 0.2437], ["Fe", "8n", 0, 0.3287, 0.2361], ["Al", "2b", 0.5, 0, 0], ["Al", "2c", 0.5, 0, 0.5], ["Al", "4j", 0, 0.1653, 0.5]], "relaxed_in": "r²SCAN", "before_relaxation": {"source": "a calculated one from the Alexandria database", "space_group": "Cmmm", "cell": {"a": 4.001, "b": 11.998, "c": 5.696}, "sites": [["Cr", "4i", 0, 0.163, 0], ["Fe", "4k", 0, 0, 0.2435], ["Fe", "8n", 0, 0.33, 0.2381], ["Al", "2b", 0.5, 0, 0], ["Al", "2c", 0.5, 0, 0.5], ["Al", "4j", 0, 0.1666, 0.5]]}}, "values": {"formation_energy_eV_per_atom": -0.047, "energy_above_hull_meV_per_atom": 162, "cohesive_energy_eV_per_atom": 4.16, "band_gap_eV": 0.0, "states_at_fermi_level_per_eV_per_atom": 0.62, "unenhanced_sommerfeld_coefficient_mJ_per_K2_per_mol_of_atoms": 1.47, "density_g_per_cm3": 6.25, "volume_Å3_per_atom": 12.1, "magnetic_order": "antiferromagnetic", "kind_of_order_is_decided_in_this_method": true, "net_moment_μB_per_formula_unit": 0.0, "dimensions_of_bonding": 3, "is_polar": false, "nearest_neighbours_Å": {"Cr–Fe": 2.43, "Fe–Al": 2.48}, "neighbours": {"Cr": "8 Fe (2 at 2.43, 4 at 2.46 and 2 at 2.47 Å), 4 Al (2 at 2.84 and 2 at 2.87 Å) and 2 Cr at 3.02 Å", "Fe1": "2 Cr at 2.43 Å, 6 Al (2 at 2.48, 2 at 2.51 and 2 at 2.52 Å) and 6 Fe (1 at 2.76, 1 at 2.91 and 4 at 2.96 Å)", "Fe2": "3 Cr (2 at 2.46 and 1 at 2.47 Å), 5 Al at 2.51 to 2.60 Å and 6 Fe at 2.68 to 2.99 Å", "Al1": "8 Fe (4 at 2.48 and 4 at 2.51 Å), 2 Al at 2.84 Å and 4 Cr at 2.87 Å", "Al2": "8 Fe (4 at 2.52 and 4 at 2.60 Å) and 6 Al (2 at 2.84 and 4 at 2.91 Å)", "Al3": "8 Fe (2 at 2.51, 2 at 2.52 and 4 at 2.55 Å), 2 Cr at 2.84 Å and 4 Al (2 at 2.91 and 2 at 2.95 Å)"}, "lowest_mixture_of_other_formulas": [{"formula": "Fe2Al", "space_group": "P-3m1", "share_of_atoms": 0.75, "formation_energy_eV_per_atom": -0.227, "structure_is_from": "Alexandria"}, {"formula": "CrAl", "space_group": "Pm-3m", "share_of_atoms": 0.167, "formation_energy_eV_per_atom": -0.232, "structure_is_by_analogy": true}, {"formula": "Cr", "share_of_atoms": 0.083}], "energy_above_that_mixture_meV_per_atom": 162}, "notes_on_the_results": {"notes": ["The relaxed crystal is itself among the listed phases, one from Alexandria.", "In its magnetic order, a distortion strains the crystal by up to 1.5% and shifts atoms by up to 0.02 Å, which is averaged out in the structure that is given."]}, "run_times": {"relaxation_and_ground_state": ["The learned potential PET-OMat, first guess at the structure, which DFT may not use (12 atoms): 9 s on 4 vCPUs (Intel Xeon).", "r²SCAN single point, 2 runs (12 atoms): 12 s (320 k-points, light settings) and 2.9 min (72 k-points, spin-polarised) on 4 vCPUs (AMD EPYC).", "r²SCAN single point, 73 runs (spin-polarised): from 14 s to 4.5 min (both of those: 12 atoms, 320 k-points, light settings) on 16 vCPUs, summing to 79 min.", "r²SCAN relaxation, 6 runs: from 95 s (12 atoms, 270 k-points, 8 steps) to 7.7 min (12 atoms, 216 k-points, spin-polarised, 15 steps) on 16 vCPUs, summing to 20 min.", "r²SCAN relaxation (24 atoms, 150 k-points, spin-polarised, 18 steps): 27 min on 32 vCPUs (AMD EPYC).", "r²SCAN relaxation, with its SCF unconverged (24 atoms, 150 k-points, spin-polarised, 10 steps): 8.9 min on 16 vCPUs (AMD EPYC).", "r²SCAN single point with band energies (24 atoms, 288 k-points, bands at 234 k-points, spin-polarised): 2.7 min on 16 vCPUs (AMD EPYC).", "Together these used 44 vCPU-hours."]}}